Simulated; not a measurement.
{"formula": "Ti3IrCu2", "space_group": "Cmmm", "property": "plasma frequency and Fermi velocity", "method": {"name": "r²SCAN", "program": "The DFT code and BoltzTraP2 26.3.1", "known_error": "In our tests on 28 metals, its plasma frequencies missed the measured ones by 13% in the median and were mostly too high, most of all in the magnets Fe and FeSn, at 1.7 and 2.6 times the measured."}, "notes": ["BoltzTraP2 interpolated the bands from 1364 irreducible k-points. The sums over the Fermi surface are at 300 K, without spin–orbit coupling. The plasma frequency is Drude's, unscreened. All electrons are taken to have one mean free path λ, which isn't calculated. Correlations that make electrons heavier are left out.", "These are the figures of the magnetic order that is given, and can change much with that order.", "The remaining notes are on the crystal's structure and ground state.", "r²SCAN can give a metal moments that are too large, or that the real one lacks, and can choose the wrong order."], "values": {"plasma_frequency_eV": 2.52, "rms_fermi_velocity_1e5_m_per_s": 2.14, "resistivity_times_mean_free_path_1e-16_ohm_m2": 19.1, "lowest_plasma_frequency_eV": 1.26, "highest_plasma_frequency_eV": 3.35, "resistivity_times_mean_free_path_along_best_axis_1e-16_ohm_m2": 12.0, "resistivity_times_mean_free_path_along_worst_axis_1e-16_ohm_m2": 48.6}, "structure": {"cell": {"a": 4.357, "b": 13.21, "c": 3.012}, "sites": [["Ti", "2a", 0, 0, 0], ["Ti", "4i", 0, 0.3267, 0], ["Ir", "2c", 0.5, 0, 0.5], ["Cu", "4j", 0, 0.158, 0.5]], "relaxed_in": "r²SCAN", "starting_structure": "a calculated one from the Alexandria database"}, "ground_state": {"method": "r²SCAN", "program": "dft", "energy_above_hull_meV_per_atom": 53, "magnetic_order": "antiferromagnetic"}, "notes_on_the_results": {"notes": ["The plasma frequency is 3.35 eV along c, 2.51 along a and 1.26 along b, with a root mean square of 2.52. On their own k-mesh, these sums have 0.77 states per eV and atom at the Fermi level.", "The resistivity times λ is 12.0 × 10⁻¹⁶ Ω m² along c, 18.8 along a and 48.6 along b, with a harmonic mean of 19.1."]}, "run_times": {"this_property": ["r²SCAN single point with band energies, 11 runs (12 atoms, 540 k-points, spin-polarised): from 30 s (bands at 90 k-points) to 56 s (bands at 320 k-points) on 16 vCPUs (AMD EPYC), summing to 7.7 min.", "BoltzTraP2, band interpolation and Boltzmann transport, 4 runs (12 atoms): from 6 s (18 bands, 90 irreducible k-points) to 17 s (20 bands, 1,364 irreducible k-points) on 4 vCPUs (AMD EPYC), summing to 37 s.", "Together these used 2.1 vCPU-hours."]}}